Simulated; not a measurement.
{"formula": "YbInBr3", "space_group": "Cmcm", "property": "band gap", "method": {"name": "HSE06, without phonons or spin–orbit coupling, but for the values that name the coupling", "program": "dft", "known_error": "In our tests on two compounds of divalent ytterbium, HSE06's gap without spin–orbit coupling was 0.3 and 0.85 eV narrower than the measured one."}, "notes": ["The change that spin–orbit coupling makes to the gap is from HSE06 made self-consistent with it.", "HSE06 puts ytterbium's filled 4f levels too high, so a gap that starts from them is too narrow, and far too narrow with the coupling.", "Coordinates of k are in the reciprocal axes of the conventional cell.", "The remaining notes are on the crystal's structure and ground state.", "r²SCAN binds trivalent Yb too weakly, by about 0.6 eV for each Yb atom beyond its usual error, and divalent YbCl₂ by 0.4, in our tests against measurement.", "r²SCAN puts ytterbium's filled 4f states too high, so the real gap may be much wider than r²SCAN's."], "values": {"band_gap_eV": 2.36, "gap_type": "direct", "valence_top_at": "zone-boundary point k = (0, 1, 0)", "conduction_bottom_at": "zone-boundary point k = (0, 1, 0)", "least_direct_gap_eV": 2.36, "band_gap_with_spin_orbit_eV": 1.72, "least_direct_gap_with_spin_orbit_eV": 1.72}, "structure": {"cell": {"a": 4.184, "b": 13.859, "c": 10.834}, "sites": [["Yb", "4a", 0, 0, 0], ["In", "4c", 0, 0.2588, 0.25], ["Br", "4c", 0, 0.9356, 0.25], ["Br", "8f", 0, 0.3624, 0.5465]], "relaxed_in": "r²SCAN+rVV10", "starting_structure": "a calculated one from the Alexandria database"}, "ground_state": {"method": "r²SCAN+rVV10", "program": "dft", "energy_above_hull_meV_per_atom": 25, "band_gap_eV": 0.36, "band_gap_with_spin_orbit_eV": 0.0, "magnetic_order": "none"}, "notes_on_the_results": {"notes": ["The valence bands are as high at Γ, to within 0.01 eV.", "The remaining notes are on the crystal's structure and ground state.", "Spin–orbit coupling takes the ground state's density of states at the Fermi level from 0.00 to 1.54 per eV per atom."]}, "run_times": {"this_property": ["HSE06 single point with band energies, 3 runs (10 atoms): from 32 s (12 k-points, bands at 5 k-points) to 6.5 min (81 k-points, bands at 7 k-points) on 16 vCPUs, summing to 7.9 min.", "HSE06+SOC single point (10 atoms, 48 k-points): 50 min on 16 vCPUs (Intel Xeon).", "Together these used 15 vCPU-hours."]}}